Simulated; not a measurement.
{"formula": "BaNi5Sn2", "space_group": "Immm", "property": "Mössbauer parameters", "of": {"nucleus": "119Sn"}, "method": {"name": "r²SCAN", "program": "dft", "known_error": "In our tests its isomer shifts missed 27 measured ones by 0.12 mm/s on average, and its splittings were typically a quarter off, and too large for tin(II)."}, "notes": ["The parameters are for atoms at rest. Velocities are for the γ ray of 23.87 keV. The splitting has the sign of eQVzz, for the excited level's tabulated quadrupole moment Q of −132 mb (Stone, IAEA, INDC(NDS)-0833, 2021).", "The hyperfine field rests on the calculated magnetic order, leaves out its orbital and dipolar parts, and isn't given as a value. At Sb in Pd₂MnSb it was 15% too large (Phys. Rev. C 13, OSTI 7362589).", "The isomer shift is against CaSnO₃ or SnO₂, from the density at the nucleus by a straight line that is fitted to the measured shifts of 27 sites. How well it ranks similar crystals hasn't been tested.", "Spin–orbit coupling is left out, which can move the gradients at and beside Sn. In our tests it moved some heavy elements' by next to nothing, and Bi's in Bi₂Se₃ by over half.", "The gradients are those of the magnetic state, whose order, uneven filling of the orbitals or slight distortion can give a site a gradient or an asymmetry that the structure's symmetry forbids."], "caution": "The crystal's structure or ground state is in some doubt; see the notes after the results.", "values": {"sites": {"Sn": {"isomer_shift_mm_per_s": 1.78, "quadrupole_splitting_mm_per_s": 1.19, "Vzz_1e21_V_per_m2": -14.0, "asymmetry": 0.41, "Vzz_axis": "along c (towards a neighbouring Ni)", "contact_hyperfine_field_T": null}}}, "structure": {"cell": {"a": 4.028, "b": 6.584, "c": 10.518}, "sites": [["Ba", "2a", 0, 0, 0], ["Ni", "2d", 0.5, 0, 0.5], ["Ni", "8l", 0, 0.1772, 0.3823], ["Sn", "4j", 0.5, 0, 0.2629]], "relaxed_in": "r²SCAN", "starting_structure": "a guess, made by putting other elements into a known structure and scaling its cell"}, "ground_state": {"method": "r²SCAN", "program": "dft", "energy_above_hull_meV_per_atom": 260, "magnetic_order": "ferromagnetic", "kind_of_order_is_decided_in_this_method": false}, "notes_on_the_results": {"notes": ["At Sn the calculation gives a contact hyperfine field of +1.0 T, counted as positive along the crystal's net spin moment.", "By Löwdin's projections, Sn's valence shell holds 1.46 s and 2.96 p electrons, of which the p orbital along the axis of Vzz holds 1.07 electrons, and the two across it 0.95 each on average. These counts move charge from anions to cations, so they compare only between sites with like neighbours, and to about 0.03 electron. In our tests an imbalance of under 0.2 electron followed the gradient poorly. In a few test crystals an s electron was worth about +3.6 mm/s of shift, and a p electron −0.4.", "The remaining notes are on the crystal's structure and ground state.", "The crystal's relaxation moved far from the starting structure.", "The magnetic order is undecided, since the lowest states are too close to rank with confidence. DFT often gives a metal weak moments that the real one lacks, so this one's may not be real."]}, "run_times": {"this_property": ["r²SCAN single point with electric field gradients, 2 runs (8 atoms, spin-polarised): 2.0 min (1,296 k-points) and 3.1 min (3,000 k-points) on 16 vCPUs (AMD EPYC).", "r²SCAN single point (8 atoms, 640 k-points, spin-polarised): 74 s on 16 vCPUs (AMD EPYC).", "Together these used 1.7 vCPU-hours."]}}